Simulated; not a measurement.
{"formula": "Li3FeIrO5", "space_group": "P-1", "property": "band gap", "method": {"name": "HSE06, without phonons or spin–orbit coupling, but for the values that name the coupling", "program": "dft", "known_error": "In our tests on 44 magnetic insulators of 3d metals, HSE06 missed the measured gap, mostly an edge of absorption, by 0.7 eV on average, and was usually too wide."}, "notes": ["Whether the gap is direct is judged in the zone of the magnetic cell, which is twice as large as the crystal's primitive cell and folds its bands.", "HSE06 can hold up moments and open a false gap in a compound that is really a metal, as many with one d electron or a mixed valence are.", "That is with the moments along c, and is only an estimate, since a magnet's band edges may be other states in the two methods.", "The remaining notes are on the crystal's structure and ground state.", "r²SCAN+U can choose the wrong magnetic order, or give one to a crystal that really has none."], "caution": "The crystal's structure or ground state is in some doubt; see the notes after the results.", "values": {"band_gap_eV": 1.59, "gap_type": "indirect, but nearly direct", "least_direct_gap_eV": 1.61, "band_gap_with_spin_orbit_eV": 1.56, "sizes_of_the_largest_moments_within_atomic_spheres_μB": {"Fe": 3.96, "O": 0.17}}, "structure": {"cell": {"a": 5.156, "b": 5.917, "c": 6.584, "alpha": 105, "beta": 97.45, "gamma": 107.49}, "sites": [["Li", "1a", 0, 0, 0], ["Li", "1c", 0, 0.5, 0], ["Li", "2i", 0.1921, 0.4021, 0.4044], ["Li", "2i", 0.3821, 0.8057, 0.8136], ["Fe", "2i", 0.1934, 0.8837, 0.382], ["Ir", "2i", 0.4095, 0.3216, 0.8208], ["O", "2i", 0.1028, 0.444, 0.7009], ["O", "2i", 0.116, 0.9788, 0.6974], ["O", "2i", 0.2943, 0.3413, 0.1049], ["O", "2i", 0.3055, 0.8447, 0.1078], ["O", "2i", 0.4906, 0.2429, 0.5263]], "relaxed_in": "r²SCAN+U (U = 2.5 eV on Fe)", "starting_structure": "a calculated one from the Materials Project"}, "ground_state": {"method": "r²SCAN+U", "program": "dft", "energy_above_hull_meV_per_atom": 28, "band_gap_eV": 0.46, "band_gap_with_spin_orbit_eV": 0.43, "magnetic_order": "antiferromagnetic"}, "notes_on_the_results": {"notes": ["The gap with spin–orbit coupling is HSE06's, less the 0.03 eV that the coupling takes from the gap in r²SCAN+U on this structure.", "The remaining notes are on the crystal's structure and ground state.", "Started from a learned potential's guess instead, DFT relaxes the crystal into another form, with space group P-1 and 9.15 Å³ per atom, which is 3 meV per atom lower.", "Against the structure on which the magnetic orders were first compared, the lowest one's relaxation strains the crystal by up to 1.7% and shifts atoms by up to 0.08 Å."]}, "run_times": {"this_property": ["HSE06 single point with band energies (40 atoms, 24 k-points, bands at 6 k-points, spin-polarised): 3.7 min on 16 vCPUs (Intel Xeon)."]}}